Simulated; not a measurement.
{"formula": "FeCuP", "space_group": "P4/nmm", "property": "magnetic ground state among collinear orders", "method": {"name": "r²SCAN", "program": "dft", "known_error": "On metals of V to Ni other than oxides and halides in our tests, it told rightly whether a magnet has a net moment or is an antiferromagnet in 82 of 96, made strong magnets' net moments 14% too large on average, and gave moments to 13 of 22 that have no magnetic order. Its competing phases and elements may have used any of our builds. Put on one zero, their energies agreed within 0.13 meV per atom in nine of ten, but about one magnetic run in fifty ended in another state."}, "notes": ["The moments are spins alone, and a site's is that within a sphere whose radius is about 0.4 of its atom's shortest bond.", "r²SCAN puts the magnetic metals Cr, Fe and Co too low in energy beside many of their compounds, so one that has been made can seem unstable, most of all where that element is among its competing phases.", "Plain r²SCAN's moments in the antiferromagnetic metals that we tested were about right where the measured ones are large, but 1 to 2 μB too high where those are about 2 μB or less. Plain r²SCAN also gives moments, small or large, to many metals that have no magnetic order.", "In square sheets of Fe in tetrahedra, r²SCAN gives moments that are too large, and often a gap. Real crystals with such sheets are mostly metals, with smaller moments or, as in FeSe and LiFeAs, no magnetic order."], "caution": "Some of these results are doubtful; see the notes after them.", "structure": {"origin_choice": 2, "cell": {"a": 3.607, "c": 5.548}, "sites": [["Fe", "2a", 0.75, 0.25, 0], ["Cu", "2c", 0.25, 0.25, 0.3516], ["P", "2c", 0.25, 0.25, 0.7591]], "relaxed_in": "r²SCAN", "starting_structure": "a guess, made by putting other elements into a known structure and scaling its cell"}, "values": {"magnetic_order": "antiferromagnetic", "kind_of_order_is_decided_in_this_method": true, "net_moment_μB_per_formula_unit": 0.0, "site_moments_μB": {"Fe": [1.33, -1.33]}, "list_of_orders": [{"order": "the ground state's order (spins opposed in half of the Fe–Fe pairs at 2.55 Å and none at 5.55 Å)", "energy_meV_per_magnetic_atom": -52}, {"order": "spins opposed in half of the Fe–Fe pairs at 2.55 Å and all at 5.55 Å", "energy_meV_per_magnetic_atom": -43}, {"order": "spins opposed in all of the Fe–Fe pairs at 2.55 Å and none at 5.55 Å", "energy_meV_per_magnetic_atom": -11.6}, {"order": "spins opposed in none of the Fe–Fe pairs at 2.55 Å and all at 5.55 Å (0.6 μB on Fe)", "energy_meV_per_magnetic_atom": -10.7}, {"order": "parallel spins (0.5 μB on Fe)", "energy_meV_per_magnetic_atom": 0}]}, "ground_state": {"method": "r²SCAN", "program": "dft", "energy_above_hull_meV_per_atom": 114}, "notes_on_the_results": {"notes": ["By their coarse meshes of k-points, the list's energies can be several meV off.", "Spins are opposed in half of the Fe–Fe pairs at 2.55 Å and in all at 3.61 Å. The spins form alternating (110) layers, 2.6 Å apart.", "This is the lowest state found from 22 collinear starts. The list's distances and energies, per Fe, are from rougher runs with fewer k-points, on one structure close to the final one. With the two compared states relaxed and with the full k-points, this state lies 22 meV per Fe below parallel spins. The list leaves out further states, from −9.3 up.", "In its magnetic order, a distortion strains the crystal by up to 1.3%, which is averaged out in the structure that is given."]}}